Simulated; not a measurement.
{"formula": "Li3NiCoMnO6", "space_group": "C2", "property": "the electronic and static permittivities, Born charges and optical vibrations at Γ", "method": {"name": "the dielectric response, starting from the crystal as relaxed in r²SCAN+D4", "program": "our DFT code", "run_in": "r²SCAN+D4, with HSE06's ε∞", "as_run": ["Our DFT code calculated the vibrations at Γ and the Born charges in r²SCAN+D4, from the forces and the Berry phases with atoms moved, for the relaxed crystal, in its magnetic order. Perturbation theory here doesn't take that functional with spin, so the electronic permittivity is HSE06's, on the same structure. In our tests HSE06's electronic permittivity was 5% below the measured one in MnO, and 7 to 25% below PBEsol+U's in four oxides."], "by_quantity": ["birefringence: HSE06, on the structure from r²SCAN+D4, of the electrons alone, at long wavelengths; in size", "electronic permittivity: HSE06, on the structure from r²SCAN+D4", "refractive index: HSE06, on the structure from r²SCAN+D4, of the electrons alone, at long wavelengths"], "in_general": "Perturbation theory gives the electronic permittivity and, except in most magnets, the Born charges. Where it can't take the ground state's functional, another stands in. Harmonic vibrations give the ions' part. Against measurements, r²SCAN's electronic permittivity was typically 5% off (HSE06's 2%), at worst 31% high or 66% low, and the top frequency 3%. Across 120 crystals, r²SCAN's static permittivity was typically 4% off below 20, and 21% above. Our DFT code gives the electrons' response and force constants. A repeat uses VASP. Our own scripts take slopes where runs give only forces or Berry phases, impose symmetry and sum rules, find the modes, and apply Gonze and Lee's formulas.", "caveats": ["The real crystal has Ni, Co and Mn mixed on one site. This is an ordered model of it."]}, "notes": ["Our DFT code calculated the vibrations at Γ and the Born charges in r²SCAN+D4, from the forces and the Berry phases with atoms moved, for the relaxed crystal, in its magnetic order. Perturbation theory here doesn't take that functional with spin, so the electronic permittivity is HSE06's, on the same structure. In our tests HSE06's electronic permittivity was 5% below the measured one in MnO, and 7 to 25% below PBEsol+U's in four oxides."], "values": {"electronic_permittivity": "4.83 (in HSE06, on the structure from r²SCAN+D4)", "static_permittivity": 14.8, "refractive_index": "2.199 (in HSE06, on the structure from r²SCAN+D4)", "birefringence": "0.453 (in HSE06, on the structure from r²SCAN+D4)", "lowest_optical_vibration_at_Γ_in_cm⁻¹": "191 (in r²SCAN+D4)", "highest_vibration_at_Γ_without_the_longitudinal_shift_in_cm⁻¹": "614 (in r²SCAN+D4)", "highest_vibration_at_Γ_with_the_longitudinal_shift_in_cm⁻¹": 709}, "structure": {"cell": {"a": 4.94, "b": 8.525, "c": 4.98, "beta": 109.42}, "sites": [["Li", "2a", 0, 0, 0], ["Li", "2a", 0, 0.3312, 0], ["Li", "2a", 0, 0.6705, 0], ["Ni", "2b", 0, 0.1667, 0.5], ["Co", "2b", 0, 0.833, 0.5], ["Mn", "2b", 0, 0.4992, 0.5], ["O", "4c", 0.2235, 0.6649, 0.7269], ["O", "4c", 0.2473, 0.491, 0.2769], ["O", "4c", 0.2507, 0.3431, 0.7255]], "relaxed_in": "r²SCAN+D4", "starting_structure": "a calculated one from the Materials Project"}, "notes_on_the_results": {"notes": ["Electronic permittivity ε∞, with the ions held: 5.43 along b, and from 3.58 to 5.50 in the plane of a and c, with a mean of 4.83. Well below the gap and above the vibrations, the mean gives a refractive index of 2.199, and the birefringence is 0.453.", "Born charges in e, as means over directions, with their range over an element's sites: Li +1.29 to +1.30, Ni +1.78, Co +2.09, Mn +4.04, O −2.00 to −1.95.", "Static permittivity, with the ions free and the cell held: 15.9 along b, and from 10.8 to 17.6 in the plane of a and c, with a mean of 14.8. Of the 9.94 that the ions add to the mean, 1.74 comes from the vibration at 220 cm⁻¹ (kinetic energy 86% Li) and 1.30 from that at 242 cm⁻¹ (91% Li). The lowest vibration that adds 0.1 or more is at 191 cm⁻¹ (61% Ni, 12% O and 10% Mn), and adds 0.55. The polar vibrations' mean frequency, weighted by what each adds and taken over inverse squares, is 299 cm⁻¹.", "Optical vibrations at Γ, without the longitudinal shift, run from 191 to 614 cm⁻¹, and number 33. The lowest one's kinetic energy is 61% Ni, 12% O and 10% Mn, and the highest one's 100% O. With the field that a long polar wave brings, the highest frequency in any direction is 709 cm⁻¹, and that vibration's kinetic energy is 64% O and 18% Mn.", "For comparison, the crystal was relaxed again and calculated wholly in PBEsol, with a U of 3.32 eV on Co, 3.9 eV on Mn and 6.2 eV on Ni, without dispersion forces. Its volume there is 1.5% larger. That gives a mean electronic permittivity of 5.74 and a static one of 16.0, with the lowest vibration at 188 cm⁻¹."]}, "run_times": {"this_calculation": ["Our DFT code, r²SCAN+D4 finite-difference Γ-point phonons with their ground state (24 atoms, 80 k-points, spin-polarised): 45 min on 16 vCPUs (AMD EPYC).", "Our DFT code, r²SCAN+D4 single point with Berry-phase polarisation, 37 runs (24 atoms, 144 k-points, spin-polarised): 65 s to 4.5 min each on 16 vCPUs, summing to 81 min.", "Our DFT code, HSE06 single point (24 atoms, 18 k-points, spin-polarised): 37 s on 16 vCPUs (AMD EPYC).", "Our DFT code, HSE06 DFPT permittivity and Born charges with their ground state (24 atoms, 18 k-points, spin-polarised): 34 min on 16 vCPUs (Intel Xeon).", "Our DFT code, PBEsol+U single point (24 atoms, 48 k-points, spin-polarised): 17 s on 4 vCPUs (AMD EPYC).", "Our DFT code, PBEsol+U single point (24 atoms, 224 k-points, spin-polarised): 28 s on 16 vCPUs (AMD EPYC).", "Our DFT code, PBEsol+U relaxation (24 atoms, 48 k-points, spin-polarised, 6 steps): 12 s on 16 vCPUs (AMD EPYC).", "Our DFT code, PBEsol+U single point with band energies, 3 runs (24 atoms, 224 k-points, spin-polarised): from 13 s (bands at 10 k-points) to 24 s (bands at 124 k-points) on 16 vCPUs (AMD EPYC), summing to 54 s.", "Our DFT code, PBEsol+U DFPT Γ-point phonons, permittivity and Born charges with their ground state (24 atoms, 80 k-points, 320-point k-mesh for the field's response in a reduced basis, spin-polarised): 38 min on 16 vCPUs (AMD EPYC).", "Together these used 53 vCPU-hours."]}}